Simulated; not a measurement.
{"formula": "KNiUS3", "space_group": "Cmcm", "property": "electric field gradients and quadrupole couplings", "method": {"name": "r²SCAN", "program": "our DFT code", "known_error": "In our tests on 74 crystals, none a known magnet or with a U, 83 quadrupole couplings lay typically 10% from the measured ones, but small ones can be far off, and in four salts with nearly degenerate d orbitals Fe's Mössbauer splittings were mostly 1.6 to 3 times too large."}, "notes": ["The gradients are for atoms at rest. Vzz is the tensor's principal value of largest size. A coupling is the size of eQVzz/h, for the isotope's tabulated quadrupole moment Q (Stone, IAEA, INDC(NDS)-0833, 2021). A site's number counts its element's sites in the structure's order.", "Spin–orbit coupling is left out, which can move the gradients at and beside U. In our tests it moved some heavy elements' by next to nothing, and Bi's in Bi₂Se₃ by over half.", "The gradient at Ni is less sure than the known error says. In our repeats of gradients over 0.3 × 10²¹ V/m² that passed our other checks, our DFT code's and VASP's sizes differed by over a quarter at 17 of 48 sites of Ni and 12 of 44 of Ir, against 4% of all others.", "The gradients are those of the magnetic state, whose order, uneven filling of the orbitals or slight distortion can give a site a gradient or an asymmetry that the structure's symmetry forbids. Where it makes a site's atoms differ, the largest is given. An NQR line leaves out the hyperfine field of that order, which would split it.", "The remaining notes are on the crystal's structure and ground state.", "A partly filled 5f shell has several states in r²SCAN, and a calculation can end in one that is up to 0.1 eV per atom above the lowest, with another gap and another ranking of the magnetic orders.", "The ground state's moments on uranium are the spins alone, without the orbital moments that spin–orbit coupling brings. The real moments on uranium, and their order, may be quite different, or they may vanish.", "r²SCAN puts the filled 5f levels of uranium too high and the empty ones too low, which can close a gap, and then makes its magnetic order unreliable.", "Without a U, r²SCAN can turn an insulating sulfide or selenide with moments into a metal, as r²SCAN did GaV₄S₈ in our tests, though most such metals had no gap in HSE06 either.", "r²SCAN can give a metal moments that are too large, or that the real one lacks, and can choose the wrong order."], "caution": "Some of these results are doubtful; see the notes after them.", "values": {"sites": {"K": {"Vzz_1e21_V_per_m2": -0.74, "asymmetry": 0.47, "Vzz_axis": "along b", "isotope": "39K", "quadrupole_coupling_size_MHz": 1.07, "highest_NQR_line_MHz": 0.556}, "Ni": {"Vzz_1e21_V_per_m2": -4.83, "asymmetry": 0.58, "isotope": "61Ni", "quadrupole_coupling_size_MHz": 18.9, "highest_NQR_line_MHz": 9.98}, "U": {"Vzz_1e21_V_per_m2": null}, "S1": {"Vzz_1e21_V_per_m2": 4.93, "asymmetry": 0.99, "isotope": "33S", "quadrupole_coupling_size_MHz": 8.27, "highest_NQR_line_MHz": 4.76}, "S2": {"Vzz_1e21_V_per_m2": 5.19, "asymmetry": 0.08, "isotope": "33S", "quadrupole_coupling_size_MHz": 8.71, "highest_NQR_line_MHz": 4.36}}}, "structure": {"cell": {"a": 3.902, "b": 13.905, "c": 10.216}, "sites": [["K", "4c", 0, 0.2579, 0.25], ["Ni", "4c", 0, 0.5296, 0.25], ["U", "4a", 0, 0, 0], ["S", "4c", 0, 0.9429, 0.25], ["S", "8f", 0, 0.3768, 0.5687]], "relaxed_in": "r²SCAN", "starting_structure": "a calculated one from the Open Quantum Materials Database"}, "ground_state": {"method": "r²SCAN", "program": "our DFT code", "energy_above_hull_meV_per_atom": 0, "magnetic_order": "ferrimagnetic", "kind_of_order_is_decided_in_this_method": false}, "notes_on_the_results": {"notes": ["In 10²¹ V/m², Vzz comes out as +13.5 (asymmetry 0.03) at U. That isn't given as a value, since the f shell may be partly filled, and this calculation can't be relied on for which of its orbitals are filled.", "At Ni, S1 and S2, a coarser mesh of k-points may change the gradient by up to a quarter, or by 0.04 × 10²¹ V/m² where it is small.", "Where the asymmetry is near 1, Vzz's sign and axis say little.", "The remaining notes are on the crystal's structure and ground state.", "The magnetic order is undecided, since the lowest states are too close to rank with confidence."]}, "run_times": {"this_property": ["Our DFT code, r²SCAN single point with electric field gradients, 2 runs (12 atoms, spin-polarised): 87 s (432 k-points) and 1.7 min (800 k-points) on 16 vCPUs (AMD EPYC)."]}}